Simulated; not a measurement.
{"formula": "DyVO4", "space_group": "I4_1/amd", "property": "relaxed structure and ground state", "method": {"name": "rev-vdW-DF2", "program": "VASP 6.6.1", "in_general": "The crystal is relaxed with density functional theory in VASP, a plane-wave PAW code, using rev-vdW-DF2, a nonlocal van der Waals functional, with spin. DFT starts from a learned potential's guess (PET-MAD or PET-OMat) where that lies near the starting structure, and from the starting structure too where the guess goes far. A few collinear magnetic orders are tried wherever a moment survives, and the relaxation keeps the starting symmetry unless such an order lowers it. All this is at 0 K, for perfectly ordered crystals, without zero-point energy, spin–orbit coupling or a Hubbard U. VASP gives the energies, forces and stresses, and our own optimiser moves the atoms and the cell, with the stress corrected for the finite cutoff.", "caveats": ["Holding 4f in the core can leave false steps in formation energy against La and Lu, which keep it in the valence. We haven't measured them in rev-vdW-DF2. A frozen 4f shell overstates the lanthanides' contraction. In our r²SCAN tests against measured cells, insulators' volumes were typically 2% too large with Pr or Nd and 1 to 2% too small with Dy to Tm, against 0.5% too large with Y, La or Lu.", "Our PAW files hold the 4f electrons of Dy in the core, as those of a trivalent ion, so its 4f moments and levels are left out unless a method treats that shell by name."]}, "notes": ["Dy is calculated as trivalent, with its 4f electrons held in the core, so their moment and levels are left out.", "Holding 4f in the core can leave false steps in formation energy against La and Lu, which keep it in the valence. We haven't measured them in rev-vdW-DF2. A frozen 4f shell overstates the lanthanides' contraction. In our r²SCAN tests against measured cells, insulators' volumes were typically 2% too large with Pr or Nd and 1 to 2% too small with Dy to Tm, against 0.5% too large with Y, La or Lu."], "values": {"volume_Å3_per_atom": 13.36, "density_g_per_cm3": 5.75, "formation_energy_eV_per_atom": -3.204, "band_gap_eV": 2.88, "least_direct_gap_eV": 2.88, "magnetic_order_without_4f_moments": "none"}, "structure": {"origin_choice": 2, "cell": {"a": 7.142, "c": 6.285}, "sites": [["Dy", "4a", 0, 0.75, 0.125], ["V", "4b", 0, 0.25, 0.375], ["O", "16h", 0, 0.0653, 0.2005]], "relaxed_in": "rev-vdW-DF2", "starting_structure": "a measured one from the Crystallography Open Database", "before_relaxation": {"space_group": "I4_1/amd", "origin_choice": 2, "cell": {"a": 7.143, "c": 6.313}, "sites": [["Dy", "4a", 0, 0.75, 0.125], ["V", "4b", 0, 0.25, 0.375], ["O", "16h", 0, 0.065, 0.199]]}}, "measured": ["Measured at an unlisted temperature: a = 7.143 Å and c = 6.313 Å (Fuess and Kallel, Journal of Solid State Chemistry 5, 11, 1972; COD 1526060). The relaxed volume is 0.5% smaller. In the measured cell, the relaxed fractional coordinates put every atom within 0.01 Å of its measured place."], "notes_on_the_results": {"notes": ["Relaxed DyVO₄: space group I4_1/amd, 12 atoms in the primitive cell, 13.36 Å³ per atom, 5.75 g/cm³", "Neighbours: Dy has 8 O (4 at 2.30 and 4 at 2.43 Å) [distorted DyO₈ triangular dodecahedron]. V has 4 O at 1.72 Å [VO₄ tetrahedron, angles 100 to 114°]. O has 1 V at 1.72 Å and 2 Dy at 2.30 and 2.43 Å. The shortest Dy–V distance is 3.14 Å, Dy–Dy 3.90 Å and V–V 3.90 Å.", "Formation energy: −3.204 eV per atom, from hcp Dy (space group P6_3/mmc), bcc V (space group Im-3m) and O₂ molecules.", "Magnetism: no moments survive from a start with parallel spins. Dy's 4f moment is left out, since its 4f electrons are held in the core.", "Band gap (rev-vdW-DF2): 2.88 eV, direct, at Γ."]}, "run_times": {"this_calculation": ["VASP, rev-vdW-DF2 single point, 2 runs (12 atoms): 52 s (3×3×3 k-mesh, spin-polarised, light settings) and 86 s (5×5×5 k-mesh) on 16 vCPUs (AMD EPYC).", "The learned potential PET-OMat, finite-difference Hessian to precondition DFT's relaxation (12 atoms): 11 s on 4 vCPUs (AMD EPYC).", "VASP, rev-vdW-DF2 relaxation (12 atoms, 3×3×3 k-mesh, 3 steps): 69 s on 16 vCPUs (AMD EPYC).", "VASP, rev-vdW-DF2 single point with band energies (12 atoms, 4×4×4 k-mesh, bands at 79 k-points): 2.5 min on 16 vCPUs (AMD EPYC).", "Together these used 95 vCPU-minutes."]}}